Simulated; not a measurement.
{"subject": "A step of wet etching: the Si–O bond of SiF₃–OSiH₃, attacked in water by F⁻, with 4 further water molecules", "context": "The cluster is a free molecule that stands for one site of SiO₂, with no lattice to hold it. The etchant is met in ammonium fluoride and buffered HF. Clusters and etchants are crossed systematically, so this needn't be a workable etch, and one step's rate isn't a film's etch rate.", "cluster_smiles": "F[Si:1](F)(F)[O:2][SiH3]", "etchant_smiles": "[F-:3]", "numbered_atoms": "1 is the centre, 2 leaves it, and 3 or an atom like it attacks. Protons on N, O, S and halogens are free to move, so the names are of the starting forms.", "total_charge": -1, "method": {"search": "A learned potential (OrbMol-v2), with a correction for the solvent that we fitted to DFT, searched at random for the complexes, intermediates and saddles, with protons passing directly or by way of the other molecules. It kept only paths on which the named etchant breaks the named bond, though a water may bind the centre too, and which leave the cluster's other bonds whole. So an attack by another of the molecules, on another bond or on a capping group may be faster. Most of that search ran on a quicker network that we taught to copy the potential, which then refined the lowest. All structures are closed shells, so no path by way of radicals, or of the solid's own electrons and holes, was searched.", "structures_and_vibrations": "B3LYP-D4 in PySCF, in a C-PCM continuum of water with SMD's radii (but at least 2 Å for metals), then converged the lowest candidates, followed each saddle downhill to both its ends by relaxations in short steps, and gave the vibrations, by differences of its forces. Its basis is def2-SVP on H to F, and def2-TZVP on heavier atoms without the main groups' f functions, with diffuse functions on N, chalcogens and halogens. Every structure, vibration and energy here is from DFT or beyond. ", "energies": "Final energies are single points by PySCF, in the def2-TZVPD basis with density fitting, in SMD's continuum of water at 25 °C, with SMD18's radii for Br and I and at least 2 Å for each metal. Elements past Kr have def2's scalar-relativistic core potentials, and there is no other relativity, no spin–orbit coupling and no counterpoise correction. The second continuum is C-PCM, with 1.2 times the van der Waals radii (1.32 Å for H, and at least 2.4 Å for metals) and no surface tensions. The values in a vacuum are on the same structures. There most ions with two or more negative charges don't bind their last electrons, which only the basis holds in. CCSD(T) is a composite estimate of its basis limit in a vacuum, with ωB97M-V's solvation energy added: Hartree–Fock in quadruple zeta, MP2's correlation extrapolated from triple and quadruple zeta (both by PySCF), and Psi4's DLPNO-CCSD(T) less its local MP2 in triple zeta, with its normal cut-offs, but for a tight one on pairs and looser ones on triples. The bases are jun-cc-pV(n+d)Z for H, B to F and Al to Cl, cc-pwCVnZ for the d block, and aug-cc-pwCVnZ less its highest diffuse shell for the heavier p block, with core potentials from Cu on. The d block's outer cores and the heavier p block's d shells are correlated, and other cores are frozen. On 14 small reactions of ours, the local approximation was 0.014 eV (0.6% of their mean size) from canonical CCSD(T) on average, and at most 0.04 eV (3%), and bound every complex a little too weakly.", "charges_and_bond_orders": "Charges, Wiberg's bond orders (both in intrinsic atomic orbitals) and frontier levels are ωB97M-V's in SMD. Atoms are numbered by their lines in that point's own structure, and angles are in degrees.", "free_energies": "A free energy adds to each method's energy the zero-point and thermal terms of a rigid rotor and harmonic oscillator, with Grimme's free-rotor entropy for soft modes, at 1 mol/L. Each state is the lowest arrangement that was found for it, with no symmetry number or entropy of conformers, so values are for one bond. Changes of conformer and of hydrogen bonds, the moves of protons away from an intermediate's centre or within the reactants' and products' complexes, and a metal's uptake of water are all taken to be fast.", "barriers_and_rates": "The barrier is the largest rise in free energy along the path, from the separate reactants, their complex, or any intermediate that is reached before that rise's top. B3LYP-D4, with estimated thermal terms, judges which minima off the path are so reached. But where such a minimum seemed deep enough to raise the barrier, and its way in lay within about 30 kJ/mol of that top, ωB97M-V at 25 °C settles it for all methods. Every method's barrier is along the path that is lowest by ωB97M-V, which needn't be its own lowest. Rates are Eyring's, with no tunnelling or recrossing. The continuum is that of pure water at 25 °C at every temperature, which is a rough stand-in for a hot or concentrated bath, and its own entropy is counted in the energy. Bringing molecules together costs a gas's entropy here, so a barrier from the separate reactants probably grows too fast with temperature, by roughly 15 kJ/mol in 100 K, and these rates give no reliable activation energy."}, "known_errors": "These calculations missed their check against measurements, in every method. On 31 measured rates of molecules in water, ωB97M-V's barriers are 13 kJ/mol (17%) off on average, which is over a hundredfold in rate. It orders 49 of 53 clearly different pairs of molecules' rates rightly, but its differences are about as far off as the measured ones are large. Against 19 etch rates of Si, Ge and their compounds, each taken as one site's barrier, it's 27 kJ/mol (30%) off, and orders only 16 of 21 clear pairs rightly, so it doesn't predict selectivities. Its 22 activation energies are 30 kJ/mol (51%) too low on average. No molecule tested an oxidation, fluoride's attack on Si, or any bond of Si or Ge but Si–O, and nothing tested HfO₂, ZrO₂, a low-k film or any III–V compound but AlN. For Si–O bonds, ωB97M-V's barriers are 13 kJ/mol (19%) too high on average for four methylsiloxanes with H₃O⁺ and OH⁻, but 30 (30%) too low against six etch rates of silica. In our own tests, three new searches in place of the one, with an earlier and less thorough way of following them up, moved 102 barriers by 4 kJ/mol (6%) on average, 13 of them by over 10, and by at most 26. Converging and vibrating the structures again in a triple-zeta basis on every atom moved 21 smaller cases' barriers by 1.2 kJ/mol (1.4%) on average, and by at most 4. The forces leave out the grid's response. Adding it, on a finer grid, moved 34 structures' free energies by 0.3 kJ/mol on average (0.4% of a typical barrier), and by at most 3.", "separate_reactants": {"about": "The zero of every level is the cluster alone at 1 mol/L, and the etchant together with its waters at 1 mol/L, each in the continuum. The etchant's waters are arranged as in a further search, for forms with fewer hydrogen bonds, whose softer vibrations lower the free energy. ", "cluster": {"centre": "Si2", "centre's_charge": 2.16, "centre's_neighbours": [{"atoms": "Si2–O5", "group": "O(Si), which leaves", "length_ang": 1.569, "bond_order": 0.81, "charge": -1.02, "hydrogen_bonds_accepted": 0}, {"atoms": "Si2–F1", "group": "F", "length_ang": 1.585, "bond_order": 0.66, "charge": -0.57, "hydrogen_bonds_accepted": 0, "angle_from_the_leaving_atom": 112}, {"atoms": "Si2–F3", "group": "F", "length_ang": 1.586, "bond_order": 0.66, "charge": -0.57, "hydrogen_bonds_accepted": 0, "angle_from_the_leaving_atom": 112}, {"atoms": "Si2–F4", "group": "F", "length_ang": 1.586, "bond_order": 0.66, "charge": -0.57, "hydrogen_bonds_accepted": 0, "angle_from_the_leaving_atom": 112}], "highest_filled_eV": -11.712, "lowest_empty_eV": 0.612}, "etchant_with_its_waters": {"molecules": "F⁻ + 4 H₂O", "highest_filled_eV": -11.175, "imaginary_modes_counted_as_real_per_cm": ["52i", "10i"]}}, "mechanism": "associative: the centre takes a new group, and the bond breaks afterwards", "lowest_path_found": [{"point": "held point 1", "what": "No lower saddle was found for this part, in which Si2–F7 forms. In its place this is the structure relaxed with Si2–F7 held apart, from which DFT falls to the bonded side when it's let go.", "force_left_on_that_bond_eV_per_ang": 0.12, "free_energy_at_25_C_kJ_per_mol": {"ωB97M-V": 41.4, "PBE0-D3(BJ)": 43.9, "r²SCAN-D4": 36.5, "LC-ωPBE-D3(BJ)": 46.7, "CCSD(T)": 46.4, "ωB97M-V in C-PCM": 42.5}, "energy_without_thermal_terms_by_ωB97M-V_kJ_per_mol": -32.1, "centre": "Si2", "centre's_charge": 2.13, "centre's_neighbours": [{"atoms": "Si2–O5", "group": "O(Si), which leaves", "length_ang": 1.574, "bond_order": 0.81, "charge": -1.01, "hydrogen_bonds_accepted": 0}, {"atoms": "Si2–F1", "group": "F", "length_ang": 1.584, "bond_order": 0.66, "charge": -0.56, "hydrogen_bonds_accepted": 0, "angle_from_the_leaving_atom": 114}, {"atoms": "Si2–F3", "group": "F", "length_ang": 1.586, "bond_order": 0.66, "charge": -0.56, "hydrogen_bonds_accepted": 0, "angle_from_the_leaving_atom": 114}, {"atoms": "Si2–F4", "group": "F", "length_ang": 1.589, "bond_order": 0.66, "charge": -0.57, "hydrogen_bonds_accepted": 0, "angle_from_the_leaving_atom": 110}, {"atoms": "Si2–F7", "group": "F", "length_ang": 3.276, "bond_order": 0, "charge": -0.67, "hydrogen_bonds_accepted": 3, "angle_from_the_leaving_atom": 67}]}, {"point": "intermediate 1", "what": "an adduct", "molecules": "Si₂H₃OF₄⁻ + 4 H₂O", "free_energy_at_25_C_kJ_per_mol": {"ωB97M-V": -15.5, "PBE0-D3(BJ)": -10.8, "r²SCAN-D4": -18.8, "LC-ωPBE-D3(BJ)": -6.6, "CCSD(T)": -7.8, "ωB97M-V in C-PCM": -19.0}, "energy_without_thermal_terms_by_ωB97M-V_kJ_per_mol": -105.8, "centre": "Si2", "centre's_charge": 2.04, "centre's_neighbours": [{"atoms": "Si2–O5", "group": "O(Si), which leaves", "length_ang": 1.658, "bond_order": 0.68, "charge": -1.02, "hydrogen_bonds_accepted": 1}, {"atoms": "Si2–F1", "group": "F", "length_ang": 1.643, "bond_order": 0.58, "charge": -0.59, "hydrogen_bonds_accepted": 1, "angle_from_the_leaving_atom": 120}, {"atoms": "Si2–F3", "group": "F", "length_ang": 1.633, "bond_order": 0.6, "charge": -0.6, "hydrogen_bonds_accepted": 0, "angle_from_the_leaving_atom": 121}, {"atoms": "Si2–F4", "group": "F", "length_ang": 1.696, "bond_order": 0.51, "charge": -0.62, "hydrogen_bonds_accepted": 1, "angle_from_the_leaving_atom": 91}, {"atoms": "Si2–F7", "group": "F", "length_ang": 1.695, "bond_order": 0.52, "charge": -0.63, "hydrogen_bonds_accepted": 0, "angle_from_the_leaving_atom": 92}]}, {"point": "saddle 1", "what": "Between the two ends of its descents, Si2–O8 forms.", "unstable_mode_per_cm": "69i", "that_mode_mostly_changes": ["Si2–O8"], "free_energy_at_25_C_kJ_per_mol": {"ωB97M-V": 0.3, "PBE0-D3(BJ)": 11.3, "r²SCAN-D4": -0.1, "LC-ωPBE-D3(BJ)": 10.3, "CCSD(T)": 10.4, "ωB97M-V in C-PCM": -5.4}, "energy_without_thermal_terms_by_ωB97M-V_kJ_per_mol": -85.3, "centre": "Si2", "centre's_charge": 2.02, "centre's_neighbours": [{"atoms": "Si2–O5", "group": "O(Si), which leaves", "length_ang": 1.682, "bond_order": 0.64, "charge": -1.01, "hydrogen_bonds_accepted": 1}, {"atoms": "Si2–F1", "group": "F", "length_ang": 1.676, "bond_order": 0.54, "charge": -0.63, "hydrogen_bonds_accepted": 0, "angle_from_the_leaving_atom": 89}, {"atoms": "Si2–F3", "group": "F", "length_ang": 1.634, "bond_order": 0.58, "charge": -0.61, "hydrogen_bonds_accepted": 0, "angle_from_the_leaving_atom": 108}, {"atoms": "Si2–F4", "group": "F", "length_ang": 1.705, "bond_order": 0.5, "charge": -0.61, "hydrogen_bonds_accepted": 1, "angle_from_the_leaving_atom": 90}, {"atoms": "Si2–F7", "group": "F", "length_ang": 1.652, "bond_order": 0.58, "charge": -0.61, "hydrogen_bonds_accepted": 0, "angle_from_the_leaving_atom": 148}, {"atoms": "Si2–O8", "group": "OH₂", "length_ang": 2.859, "bond_order": 0.07, "charge": -0.76, "hydrogen_bonds_accepted": 1, "angle_from_the_leaving_atom": 76}]}, {"point": "intermediate 2", "what": "an adduct", "molecules": "Si₂H₅O₂F₄⁻ + 3 H₂O", "free_energy_at_25_C_kJ_per_mol": {"ωB97M-V": -15.6, "PBE0-D3(BJ)": -5.8, "r²SCAN-D4": -18.8, "LC-ωPBE-D3(BJ)": -9.2, "CCSD(T)": -1.4, "ωB97M-V in C-PCM": -22.3}, "energy_without_thermal_terms_by_ωB97M-V_kJ_per_mol": -108.6, "centre": "Si2", "centre's_charge": 1.97, "centre's_neighbours": [{"atoms": "Si2–O5", "group": "O(Si), which leaves", "length_ang": 1.739, "bond_order": 0.55, "charge": -1.01, "hydrogen_bonds_accepted": 1}, {"atoms": "Si2–F1", "group": "F", "length_ang": 1.683, "bond_order": 0.53, "charge": -0.64, "hydrogen_bonds_accepted": 0, "angle_from_the_leaving_atom": 95}, {"atoms": "Si2–F3", "group": "F", "length_ang": 1.693, "bond_order": 0.51, "charge": -0.65, "hydrogen_bonds_accepted": 0, "angle_from_the_leaving_atom": 90}, {"atoms": "Si2–F4", "group": "F", "length_ang": 1.699, "bond_order": 0.52, "charge": -0.65, "hydrogen_bonds_accepted": 0, "angle_from_the_leaving_atom": 172}, {"atoms": "Si2–F7", "group": "F", "length_ang": 1.704, "bond_order": 0.5, "charge": -0.64, "hydrogen_bonds_accepted": 0, "angle_from_the_leaving_atom": 91}, {"atoms": "Si2–O10", "group": "OH₂", "length_ang": 1.933, "bond_order": 0.37, "charge": -0.7, "hydrogen_bonds_accepted": 0, "angle_from_the_leaving_atom": 87}]}, {"point": "saddle 2", "what": "Between the two ends of its descents, H15 moves from O10 to O8 and H16 moves from O8 to O11.", "unstable_mode_per_cm": "708i", "that_mode_mostly_changes": ["O11–H16", "O8–H16"], "free_energy_at_25_C_kJ_per_mol": {"ωB97M-V": 15.6, "PBE0-D3(BJ)": 18.3, "r²SCAN-D4": -0.3, "LC-ωPBE-D3(BJ)": 18.8, "CCSD(T)": 36.9, "ωB97M-V in C-PCM": 13.3}, "energy_without_thermal_terms_by_ωB97M-V_kJ_per_mol": -73.7, "note": "By ωB97M-V, with the thermal terms, it lies under a neighbouring minimum, and so is no barrier from that side.", "centre": "Si2", "centre's_charge": 1.95, "centre's_neighbours": [{"atoms": "Si2–O5", "group": "O(Si), which leaves", "length_ang": 1.775, "bond_order": 0.51, "charge": -1.0, "hydrogen_bonds_accepted": 1}, {"atoms": "Si2–F1", "group": "F", "length_ang": 1.735, "bond_order": 0.47, "charge": -0.62, "hydrogen_bonds_accepted": 1, "angle_from_the_leaving_atom": 90}, {"atoms": "Si2–F3", "group": "F", "length_ang": 1.714, "bond_order": 0.5, "charge": -0.66, "hydrogen_bonds_accepted": 0, "angle_from_the_leaving_atom": 178}, {"atoms": "Si2–F4", "group": "F", "length_ang": 1.719, "bond_order": 0.48, "charge": -0.65, "hydrogen_bonds_accepted": 0, "angle_from_the_leaving_atom": 90}, {"atoms": "Si2–F7", "group": "F", "length_ang": 1.709, "bond_order": 0.51, "charge": -0.65, "hydrogen_bonds_accepted": 0, "angle_from_the_leaving_atom": 91}, {"atoms": "Si2–O10", "group": "OH", "length_ang": 1.788, "bond_order": 0.52, "charge": -0.86, "hydrogen_bonds_accepted": 1, "angle_from_the_leaving_atom": 89}], "other_changing_bonds": [{"atoms": "O8–H15", "length_ang": 1.058, "bond_order": 0.6}, {"atoms": "O8–H16", "length_ang": 1.204, "bond_order": 0.43}, {"atoms": "O10–H15", "length_ang": 1.449, "bond_order": 0.24}, {"atoms": "O11–H16", "length_ang": 1.217, "bond_order": 0.41}]}, {"point": "intermediate 3", "what": "an adduct", "molecules": "Si₂H₄O₂F₄²⁻ + H₃O⁺ + 2 H₂O", "free_energy_at_25_C_kJ_per_mol": {"ωB97M-V": 18.3, "PBE0-D3(BJ)": 23.3, "r²SCAN-D4": 6.6, "LC-ωPBE-D3(BJ)": 23.4, "CCSD(T)": 37.9, "ωB97M-V in C-PCM": 16.3}, "energy_without_thermal_terms_by_ωB97M-V_kJ_per_mol": -78.7, "centre": "Si2", "centre's_charge": 1.95, "centre's_neighbours": [{"atoms": "Si2–O5", "group": "O(Si), which leaves", "length_ang": 1.796, "bond_order": 0.49, "charge": -0.98, "hydrogen_bonds_accepted": 1}, {"atoms": "Si2–F1", "group": "F", "length_ang": 1.736, "bond_order": 0.46, "charge": -0.62, "hydrogen_bonds_accepted": 1, "angle_from_the_leaving_atom": 90}, {"atoms": "Si2–F3", "group": "F", "length_ang": 1.713, "bond_order": 0.51, "charge": -0.66, "hydrogen_bonds_accepted": 0, "angle_from_the_leaving_atom": 180}, {"atoms": "Si2–F4", "group": "F", "length_ang": 1.721, "bond_order": 0.48, "charge": -0.65, "hydrogen_bonds_accepted": 0, "angle_from_the_leaving_atom": 89}, {"atoms": "Si2–F7", "group": "F", "length_ang": 1.711, "bond_order": 0.5, "charge": -0.66, "hydrogen_bonds_accepted": 0, "angle_from_the_leaving_atom": 91}, {"atoms": "Si2–O10", "group": "OH", "length_ang": 1.767, "bond_order": 0.55, "charge": -0.9, "hydrogen_bonds_accepted": 1, "angle_from_the_leaving_atom": 89}]}, {"point": "saddle 3", "what": "Between the two ends of its descents, H22 moves from O11 to O5.", "unstable_mode_per_cm": "530i", "that_mode_mostly_changes": ["O11–H22", "O5–H22"], "free_energy_at_25_C_kJ_per_mol": {"ωB97M-V": 9.8, "PBE0-D3(BJ)": 15.5, "r²SCAN-D4": -1.1, "LC-ωPBE-D3(BJ)": 15.0, "CCSD(T)": 28.4, "ωB97M-V in C-PCM": 5.1}, "energy_without_thermal_terms_by_ωB97M-V_kJ_per_mol": -79.3, "note": "By ωB97M-V, with the thermal terms, it lies under a neighbouring minimum, and so is no barrier from that side.", "centre": "Si2", "centre's_charge": 1.96, "centre's_neighbours": [{"atoms": "Si2–O5", "group": "OH(Si), which leaves", "length_ang": 1.843, "bond_order": 0.43, "charge": -0.91, "hydrogen_bonds_accepted": 0}, {"atoms": "Si2–F1", "group": "F", "length_ang": 1.725, "bond_order": 0.47, "charge": -0.62, "hydrogen_bonds_accepted": 1, "angle_from_the_leaving_atom": 89}, {"atoms": "Si2–F3", "group": "F", "length_ang": 1.7, "bond_order": 0.52, "charge": -0.65, "hydrogen_bonds_accepted": 0, "angle_from_the_leaving_atom": 179}, {"atoms": "Si2–F4", "group": "F", "length_ang": 1.714, "bond_order": 0.48, "charge": -0.64, "hydrogen_bonds_accepted": 0, "angle_from_the_leaving_atom": 88}, {"atoms": "Si2–F7", "group": "F", "length_ang": 1.704, "bond_order": 0.51, "charge": -0.65, "hydrogen_bonds_accepted": 0, "angle_from_the_leaving_atom": 89}, {"atoms": "Si2–O10", "group": "OH", "length_ang": 1.756, "bond_order": 0.56, "charge": -0.9, "hydrogen_bonds_accepted": 1, "angle_from_the_leaving_atom": 88}], "other_changing_bonds": [{"atoms": "O5–H22", "length_ang": 1.196, "bond_order": 0.42}, {"atoms": "O11–H22", "length_ang": 1.221, "bond_order": 0.41}]}, {"point": "intermediate 4", "what": "an adduct", "molecules": "Si₂H₅O₂F₄⁻ + 3 H₂O", "free_energy_at_25_C_kJ_per_mol": {"ωB97M-V": 2.7, "PBE0-D3(BJ)": 12.3, "r²SCAN-D4": -1.4, "LC-ωPBE-D3(BJ)": 10.4, "CCSD(T)": 18.5, "ωB97M-V in C-PCM": -3.1}, "energy_without_thermal_terms_by_ωB97M-V_kJ_per_mol": -91.3, "centre": "Si2", "centre's_charge": 1.97, "centre's_neighbours": [{"atoms": "Si2–O5", "group": "OH(Si), which leaves", "length_ang": 1.954, "bond_order": 0.35, "charge": -0.84, "hydrogen_bonds_accepted": 0}, {"atoms": "Si2–F1", "group": "F", "length_ang": 1.708, "bond_order": 0.48, "charge": -0.62, "hydrogen_bonds_accepted": 1, "angle_from_the_leaving_atom": 87}, {"atoms": "Si2–F3", "group": "F", "length_ang": 1.683, "bond_order": 0.53, "charge": -0.64, "hydrogen_bonds_accepted": 0, "angle_from_the_leaving_atom": 175}, {"atoms": "Si2–F4", "group": "F", "length_ang": 1.695, "bond_order": 0.51, "charge": -0.65, "hydrogen_bonds_accepted": 0, "angle_from_the_leaving_atom": 87}, {"atoms": "Si2–F7", "group": "F", "length_ang": 1.704, "bond_order": 0.5, "charge": -0.63, "hydrogen_bonds_accepted": 0, "angle_from_the_leaving_atom": 83}, {"atoms": "Si2–O10", "group": "OH", "length_ang": 1.729, "bond_order": 0.59, "charge": -0.9, "hydrogen_bonds_accepted": 1, "angle_from_the_leaving_atom": 89}]}, {"point": "saddle 4", "what": "Between the two ends of its descents, Si2–O5 breaks.", "unstable_mode_per_cm": "68i", "that_mode_mostly_changes": ["Si2–O5"], "free_energy_at_25_C_kJ_per_mol": {"ωB97M-V": 7.1, "PBE0-D3(BJ)": 16.4, "r²SCAN-D4": 5.1, "LC-ωPBE-D3(BJ)": 17.9, "CCSD(T)": 17.3, "ωB97M-V in C-PCM": 1.1}, "energy_without_thermal_terms_by_ωB97M-V_kJ_per_mol": -78.8, "centre": "Si2", "centre's_charge": 2.03, "centre's_neighbours": [{"atoms": "Si2–O5", "group": "OH(Si), which leaves", "length_ang": 2.759, "bond_order": 0.08, "charge": -0.9, "hydrogen_bonds_accepted": 0}, {"atoms": "Si2–F1", "group": "F", "length_ang": 1.69, "bond_order": 0.51, "charge": -0.61, "hydrogen_bonds_accepted": 1, "angle_from_the_leaving_atom": 85}, {"atoms": "Si2–F3", "group": "F", "length_ang": 1.658, "bond_order": 0.57, "charge": -0.6, "hydrogen_bonds_accepted": 0, "angle_from_the_leaving_atom": 73}, {"atoms": "Si2–F4", "group": "F", "length_ang": 1.684, "bond_order": 0.53, "charge": -0.64, "hydrogen_bonds_accepted": 0, "angle_from_the_leaving_atom": 83}, {"atoms": "Si2–F7", "group": "F", "length_ang": 1.638, "bond_order": 0.58, "charge": -0.61, "hydrogen_bonds_accepted": 0, "angle_from_the_leaving_atom": 175}, {"atoms": "Si2–O11", "group": "OH", "length_ang": 1.688, "bond_order": 0.66, "charge": -0.88, "hydrogen_bonds_accepted": 1, "angle_from_the_leaving_atom": 78}]}, {"point": "the products' complex", "molecules": "SiHOF₄⁻ + SiH₄O + 3 H₂O", "free_energy_at_25_C_kJ_per_mol": {"ωB97M-V": -9.9, "PBE0-D3(BJ)": -6.5, "r²SCAN-D4": -15.4, "LC-ωPBE-D3(BJ)": -2.4, "CCSD(T)": -1.6, "ωB97M-V in C-PCM": -17.0}, "energy_without_thermal_terms_by_ωB97M-V_kJ_per_mol": -97.9, "centre": "Si2", "centre's_charge": 2.04, "centre's_neighbours": [{"atoms": "Si2–O5", "group": "OH(Si), which leaves", "length_ang": 3.605, "bond_order": 0, "charge": -0.91, "hydrogen_bonds_accepted": 1}, {"atoms": "Si2–F1", "group": "F", "length_ang": 1.639, "bond_order": 0.59, "charge": -0.61, "hydrogen_bonds_accepted": 0}, {"atoms": "Si2–F3", "group": "F", "length_ang": 1.711, "bond_order": 0.5, "charge": -0.63, "hydrogen_bonds_accepted": 1}, {"atoms": "Si2–F4", "group": "F", "length_ang": 1.687, "bond_order": 0.52, "charge": -0.64, "hydrogen_bonds_accepted": 0}, {"atoms": "Si2–F7", "group": "F", "length_ang": 1.635, "bond_order": 0.6, "charge": -0.6, "hydrogen_bonds_accepted": 0}, {"atoms": "Si2–O9", "group": "OH", "length_ang": 1.658, "bond_order": 0.71, "charge": -0.9, "hydrogen_bonds_accepted": 1}]}], "barrier": {"at_25_C_kJ_per_mol": {"ωB97M-V": 41.4, "PBE0-D3(BJ)": 43.9, "r²SCAN-D4": 36.5, "LC-ωPBE-D3(BJ)": 46.7, "CCSD(T)": 46.4, "ωB97M-V in C-PCM": 42.5}, "range_over_the_methods_kJ_per_mol": 10.2, "that_range_as_percent_of_ωB97M-V's_barrier": 25, "by_ωB97M-V_it_runs": "from the separate reactants to held point 1", "its_parts_by_ωB97M-V_kJ_per_mol": {"energy_in_a_vacuum": -66.6, "the_continuum": 34.5, "zero_point_energy": 10.1, "thermal_enthalpy": -3.6, "minus_T_times_entropy": 67.1}, "the_same_rise_by_the_structures'_B3LYP-D4_kJ_per_mol": 44.1}, "rates": [{"celsius": 25, "barrier_by_ωB97M-V_kJ_per_mol": 41.4, "log10_of_the_rate_per_second_with_1_mol_per_L_of_etchant": {"ωB97M-V": 5.5, "PBE0-D3(BJ)": 5.1, "r²SCAN-D4": 6.4, "LC-ωPBE-D3(BJ)": 4.6, "CCSD(T)": 4.7, "ωB97M-V in C-PCM": 5.3}, "log10_of_the_dilute_rate_constant_from_the_separate_reactants_by_ωB97M-V_L_per_mol_s": 5.5}, {"celsius": 80, "barrier_by_ωB97M-V_kJ_per_mol": 53.4, "log10_of_the_rate_per_second_with_1_mol_per_L_of_etchant": {"ωB97M-V": 5.0, "PBE0-D3(BJ)": 4.6, "r²SCAN-D4": 5.7, "LC-ωPBE-D3(BJ)": 4.2, "CCSD(T)": 4.2, "ωB97M-V in C-PCM": 4.8}}], "no_reactants'_complex": "By ωB97M-V at 25 °C, the lowest that was found lies above both the separate reactants and a saddle or held point that leads on from it, so it's left out, and the path starts from the separate reactants.", "another_path": {"mechanism": "associative: the centre takes a new group, and the bond breaks afterwards", "points": [{"point": "held point 2", "what": "No lower saddle was found for this part, in which Si2–O10 forms and H19 moves from O10 to F7. In its place this is the structure relaxed with Si2–O10 held apart, from which DFT falls to the bonded side when it's let go.", "force_left_on_that_bond_eV_per_ang": 0.09, "free_energy_at_25_C_kJ_per_mol": {"ωB97M-V": 48.5, "PBE0-D3(BJ)": 50.1, "r²SCAN-D4": 44.1, "LC-ωPBE-D3(BJ)": 53.8, "CCSD(T)": 53.3, "ωB97M-V in C-PCM": 47.3}, "energy_without_thermal_terms_by_ωB97M-V_kJ_per_mol": -25.1, "centre": "Si2", "centre's_charge": 2.13, "centre's_neighbours": [{"atoms": "Si2–O5", "group": "O(Si), which leaves", "length_ang": 1.574, "bond_order": 0.81, "charge": -1.02, "hydrogen_bonds_accepted": 0}, {"atoms": "Si2–F1", "group": "F", "length_ang": 1.588, "bond_order": 0.65, "charge": -0.56, "hydrogen_bonds_accepted": 0, "angle_from_the_leaving_atom": 113}, {"atoms": "Si2–F3", "group": "F", "length_ang": 1.583, "bond_order": 0.66, "charge": -0.56, "hydrogen_bonds_accepted": 0, "angle_from_the_leaving_atom": 114}, {"atoms": "Si2–F4", "group": "F", "length_ang": 1.587, "bond_order": 0.66, "charge": -0.57, "hydrogen_bonds_accepted": 0, "angle_from_the_leaving_atom": 110}, {"atoms": "Si2–O10", "group": "OH₂", "length_ang": 3.367, "bond_order": 0, "charge": -0.8, "hydrogen_bonds_accepted": 1, "angle_from_the_leaving_atom": 70}]}, {"point": "intermediate 5", "what": "an adduct", "molecules": "Si₂H₄O₂F₃⁻ + HF + 3 H₂O", "free_energy_at_25_C_kJ_per_mol": {"ωB97M-V": 1.7, "PBE0-D3(BJ)": 2.6, "r²SCAN-D4": -5.3, "LC-ωPBE-D3(BJ)": 5.8, "CCSD(T)": 13.5, "ωB97M-V in C-PCM": -6.1}, "energy_without_thermal_terms_by_ωB97M-V_kJ_per_mol": -84.8, "centre": "Si2", "centre's_charge": 2.0, "centre's_neighbours": [{"atoms": "Si2–O5", "group": "O(Si), which leaves", "length_ang": 1.655, "bond_order": 0.68, "charge": -1.03, "hydrogen_bonds_accepted": 0}, {"atoms": "Si2–F1", "group": "F", "length_ang": 1.709, "bond_order": 0.48, "charge": -0.62, "hydrogen_bonds_accepted": 1, "angle_from_the_leaving_atom": 91}, {"atoms": "Si2–F3", "group": "F", "length_ang": 1.716, "bond_order": 0.49, "charge": -0.64, "hydrogen_bonds_accepted": 0, "angle_from_the_leaving_atom": 92}, {"atoms": "Si2–F4", "group": "F", "length_ang": 1.64, "bond_order": 0.59, "charge": -0.6, "hydrogen_bonds_accepted": 0, "angle_from_the_leaving_atom": 118}, {"atoms": "Si2–O9", "group": "OH", "length_ang": 1.677, "bond_order": 0.68, "charge": -0.88, "hydrogen_bonds_accepted": 1, "angle_from_the_leaving_atom": 122}]}, {"point": "saddle 5", "what": "Between the two ends of its descents, Si2–F7 forms and H19 moves from F7 to O8.", "unstable_mode_per_cm": "177i", "that_mode_mostly_changes": ["Si2–F7", "O8–H19", "F7–H19"], "free_energy_at_25_C_kJ_per_mol": {"ωB97M-V": 33.6, "PBE0-D3(BJ)": 40.6, "r²SCAN-D4": 25.4, "LC-ωPBE-D3(BJ)": 40.1, "CCSD(T)": 51.9, "ωB97M-V in C-PCM": 29.1}, "energy_without_thermal_terms_by_ωB97M-V_kJ_per_mol": -45.5, "centre": "Si2", "centre's_charge": 1.96, "centre's_neighbours": [{"atoms": "Si2–O5", "group": "O(Si), which leaves", "length_ang": 1.691, "bond_order": 0.61, "charge": -1.04, "hydrogen_bonds_accepted": 0}, {"atoms": "Si2–F1", "group": "F", "length_ang": 1.69, "bond_order": 0.53, "charge": -0.63, "hydrogen_bonds_accepted": 0, "angle_from_the_leaving_atom": 97}, {"atoms": "Si2–F3", "group": "F", "length_ang": 1.681, "bond_order": 0.52, "charge": -0.64, "hydrogen_bonds_accepted": 0, "angle_from_the_leaving_atom": 98}, {"atoms": "Si2–F4", "group": "F", "length_ang": 1.691, "bond_order": 0.52, "charge": -0.64, "hydrogen_bonds_accepted": 0, "angle_from_the_leaving_atom": 98}, {"atoms": "Si2–F7", "group": "FH", "length_ang": 2.271, "bond_order": 0.19, "charge": -0.57, "hydrogen_bonds_accepted": 0, "angle_from_the_leaving_atom": 177}, {"atoms": "Si2–O10", "group": "OH", "length_ang": 1.723, "bond_order": 0.61, "charge": -0.89, "hydrogen_bonds_accepted": 1, "angle_from_the_leaving_atom": 99}], "other_changing_bonds": [{"atoms": "F7–H19", "length_ang": 1.119, "bond_order": 0.43}, {"atoms": "O8–H19", "length_ang": 1.234, "bond_order": 0.4}], "other_imaginary_modes_counted_as_real_per_cm": ["73i"]}, "intermediate 3", "saddle 3", "intermediate 4", "saddle 4", "the products' complex"], "barrier_at_25_C_kJ_per_mol": {"ωB97M-V": 48.5, "PBE0-D3(BJ)": 50.1, "r²SCAN-D4": 44.1, "LC-ωPBE-D3(BJ)": 53.8, "CCSD(T)": 53.3, "ωB97M-V in C-PCM": 47.3}}, "net_reaction": {"about": "That bond's reaction with the neutral reagent, between separate molecules in the continuum with no explicit water, each at 1 mol/L but for water, which is pure. Against eight measured equilibria, ωB97M-V's net reactions are 28 kJ/mol (109%) too favourable for the four in which HF replaces a borate's OH, and 6 (47%) off on average for the rest. Against the NBS tables (Wagman et al., J. Phys. Chem. Ref. Data 11, Suppl. 2, 1982), ωB97M-V in SMD hydrates a lone HF 14 kJ/mol (43%) too weakly, and a water 4 kJ/mol (16%) too strongly, which by itself makes the side with HF too high.", "smiles": "F + F[Si](F)(F)O[SiH3] >> F[Si](F)(F)F + O[SiH3]", "free_energy_at_25_C_kJ_per_mol": {"ωB97M-V": -10.3, "PBE0-D3(BJ)": -9.0, "r²SCAN-D4": -14.7, "LC-ωPBE-D3(BJ)": -5.9, "CCSD(T)": -10.4, "ωB97M-V in C-PCM": -7.1}, "energy_without_thermal_terms_by_ωB97M-V_kJ_per_mol": -5.2}, "other_saddles_or_held_points": {"about": "These are the structures' own B3LYP-D4 energies, with no thermal terms, above the separate reactants. None is on the paths above.", "list": [{"between": ["intermediate 4", "intermediate 2"], "is_a_saddle": true, "energy_kJ_per_mol": -66.5, "changing_bonds_ang": ["O–H 1.24", "O–H 1.69", "O–H 1.17"]}, {"between": ["intermediate 5", "an adduct"], "is_a_saddle": true, "energy_kJ_per_mol": -47.3, "changing_bonds_ang": ["F–H 1.32", "O–H 1.08", "O–H 1.19", "O–H 1.23"]}, {"between": ["the reactants' complex", "an adduct"], "is_a_saddle": false, "energy_kJ_per_mol": -25.7, "changing_bonds_ang": ["Si–O 3.37"]}]}, "starts_in_the_search": 8419, "doubts": ["Some of these results are doubtful; see the notes after them."], "series": ["Si–OSiH₃, with OH or F on the centre, in which what changes is the number of F groups on the centre", "Si–OSiH₃, with F or OSiH₃ on the centre, in which what changes is the number of OSiH₃ groups on the centre", "SiF₃ bound to another Si through O, in which what changes is the group that leaves", "Si–OSiH₃, with F or CH₃ on the centre, in which what changes is the number of CH₃ groups on the centre", "SiF₃ bound to SiH₃ through a bridge, in which what changes is the bridge", "SiF₃–OSiH₃ with each etchant"], "structures_ang": {"the separate cluster": ["F -0.840 -1.371 2.127", "Si -1.008 -0.107 1.184", "F -0.867 1.173 2.108", "F -2.503 -0.129 0.655", "O 0.038 -0.112 0.014", "Si 1.081 0.096 -1.262", "H 1.416 1.532 -1.351", "H 0.395 -0.367 -2.486", "H 2.287 -0.714 -0.989"], "held point 1": ["F -2.000 -0.482 -1.264", "Si -0.789 -0.970 -2.161", "F -0.116 0.321 -2.791", "F -1.445 -1.752 -3.378", "O 0.222 -1.908 -1.401", "Si 1.481 -2.237 -0.357", "F 0.714 0.500 0.352", "O -0.281 2.696 -0.579", "O -2.588 2.165 0.956", "O 2.712 0.709 2.005", "O -1.258 -0.145 1.903", "H 2.614 -1.332 -0.621", "H 1.880 -3.626 -0.687", "H 1.010 -2.189 1.038", "H 0.141 1.847 -0.259", "H -0.395 2.574 -1.533", "H -1.856 2.444 0.362", "H -2.241 1.333 1.349", "H 1.942 0.621 1.378", "H 2.391 0.340 2.840", "H -1.648 -0.959 1.554", "H -0.487 0.051 1.297"], "intermediate 1": ["F 0.982 1.847 1.052", "Si -0.615 1.882 0.669", "F -1.398 3.314 0.641", "F -0.186 2.115 -0.955", "O -1.411 0.476 0.297", "Si -2.327 -0.563 1.218", "F -0.984 1.731 2.316", "O 1.063 -2.500 0.014", "O 2.751 -0.316 0.214", "O -0.372 -1.081 -1.872", "O 1.826 0.649 -2.257", "H -1.507 -1.202 2.273", "H -3.477 0.147 1.824", "H -2.821 -1.600 0.284", "H 0.498 -2.666 0.783", "H 2.166 -1.111 0.239", "H 2.255 0.370 0.692", "H 2.274 0.299 -1.452", "H 0.471 -2.078 -0.658", "H -0.810 -0.469 -1.246", "H 1.216 1.320 -1.896", "H 0.407 -0.563 -2.179"], "saddle 1": ["F -1.370 0.150 -2.092", "Si -1.381 1.113 -0.720", "F -1.731 2.501 -1.508", "F -1.384 1.842 0.822", "O 0.294 0.983 -0.639", "Si 1.403 1.478 0.484", "F -2.854 0.473 -0.336", "O -0.958 -1.351 0.666", "O 1.577 -0.808 -2.316", "O 1.474 -2.403 -0.069", "O -1.571 -0.017 3.001", "H 1.347 2.946 0.691", "H 2.732 1.121 -0.068", "H 1.222 0.787 1.781", "H -1.622 -1.975 0.338", "H -0.084 -1.754 0.441", "H 1.011 -0.136 -1.870", "H 1.026 -1.172 -3.025", "H 2.196 -2.120 0.513", "H 1.604 -1.893 -0.906", "H -1.328 -0.615 2.258", "H -1.603 0.846 2.554"], "intermediate 2": ["F 0.363 2.803 1.312", "Si 1.127 1.476 0.614", "F 0.429 1.781 -0.898", "F 2.487 2.387 0.159", "O -0.152 0.355 0.976", "Si -0.326 -0.709 2.210", "F 1.911 1.080 2.074", "O -1.469 -0.774 -2.592", "O 0.742 -1.836 -1.462", "O 2.070 -0.010 -0.186", "O -2.430 0.619 -0.465", "H -1.586 -1.457 1.961", "H -0.444 -0.039 3.531", "H 0.787 -1.690 2.273", "H -2.129 -1.432 -2.858", "H -2.573 1.553 -0.677", "H 1.521 -0.703 -0.687", "H 0.455 -2.524 -0.842", "H 2.796 0.264 -0.768", "H -0.094 -1.485 -1.872", "H -1.586 0.599 0.056", "H -1.896 -0.257 -1.860"], "saddle 2": ["F 0.055 -1.643 0.743", "Si 0.209 -1.361 -0.962", "F -0.384 -2.942 -1.259", "F 0.408 -1.113 -2.651", "O 0.780 0.290 -0.644", "Si 1.427 1.335 -1.731", "F 1.802 -1.973 -0.877", "O -2.322 0.780 0.769", "O 0.508 -0.603 3.159", "O -1.467 -0.743 -1.026", "O -0.124 1.429 1.519", "H 0.455 1.782 -2.761", "H 1.846 2.538 -0.962", "H 2.629 0.792 -2.413", "H -2.011 0.132 -0.008", "H -1.273 1.169 1.214", "H 0.445 -1.114 2.320", "H 1.440 -0.655 3.421", "H -2.093 -1.461 -1.194", "H -2.788 1.524 0.355", "H 0.122 0.824 2.271", "H 0.335 1.015 0.716"], "intermediate 3": ["F 0.004 -1.666 0.742", "Si 0.184 -1.365 -0.959", "F -0.369 -2.951 -1.293", "F 0.447 -1.085 -2.636", "O 0.749 0.304 -0.610", "Si 1.470 1.319 -1.691", "F 1.786 -1.950 -0.836", "O -2.483 0.769 0.819", "O 0.570 -0.533 3.078", "O -1.472 -0.755 -1.054", "O -0.113 1.396 1.476", "H 0.549 1.770 -2.764", "H 1.878 2.520 -0.913", "H 2.685 0.733 -2.305", "H -2.149 0.174 0.069", "H -1.123 1.244 1.317", "H 0.481 -1.111 2.285", "H 1.512 -0.553 3.311", "H -2.087 -1.470 -1.267", "H -2.983 1.480 0.391", "H 0.163 0.774 2.227", "H 0.301 0.954 0.613"], "saddle 3": ["F -0.037 -1.637 0.700", "Si 0.154 -1.351 -0.990", "F -0.399 -2.915 -1.360", "F 0.460 -1.010 -2.642", "O 0.748 0.352 -0.611", "Si 1.479 1.368 -1.715", "F 1.754 -1.920 -0.848", "O -2.452 0.778 0.888", "O 0.948 -0.617 2.985", "O -1.473 -0.696 -1.091", "O 0.042 1.386 1.456", "H 0.543 1.807 -2.774", "H 1.890 2.556 -0.926", "H 2.681 0.746 -2.310", "H -2.135 0.217 0.117", "H -0.953 1.261 1.380", "H 0.415 -0.905 3.742", "H 0.640 -1.164 2.228", "H -2.109 -1.384 -1.329", "H -2.967 1.497 0.493", "H 0.348 0.776 2.181", "H 0.423 0.854 0.425"], "intermediate 4": ["F -0.132 -1.640 0.436", "Si -0.135 -1.272 -1.232", "F -0.618 -2.831 -1.643", "F -0.068 -0.769 -2.849", "O 0.584 0.481 -0.751", "Si 2.193 0.939 -0.968", "F 1.510 -1.706 -1.315", "O -2.962 0.563 0.979", "O 0.800 -0.307 2.631", "O -1.732 -0.634 -1.052", "O -0.499 1.699 1.223", "H 2.577 0.709 -2.372", "H 2.223 2.389 -0.661", "H 3.093 0.230 -0.034", "H -3.142 -0.081 1.679", "H -0.043 1.145 1.898", "H 0.558 -0.854 1.854", "H 1.763 -0.214 2.580", "H -2.068 -0.255 -1.876", "H -2.545 0.040 0.238", "H -1.438 1.380 1.241", "H 0.079 0.989 -0.007"], "saddle 4": ["F 1.896 -0.057 0.427", "Si 1.034 -0.512 1.807", "F 1.049 -2.065 1.230", "F -0.078 -1.009 2.971", "O -1.127 -0.754 0.109", "Si -1.461 -2.268 -0.468", "F 2.332 -0.504 2.806", "O -0.968 1.247 -1.699", "O 0.292 2.966 -0.054", "O 1.389 -0.180 -2.327", "O 0.391 1.049 1.840", "H -1.725 -3.139 0.698", "H -2.674 -2.224 -1.328", "H -0.353 -2.831 -1.277", "H -1.119 -0.009 -0.548", "H -1.768 1.610 -2.107", "H -0.554 1.983 -1.175", "H 0.403 2.282 0.657", "H 1.628 -0.219 -1.382", "H 0.537 0.300 -2.315", "H 1.190 3.164 -0.360", "H -0.312 1.167 2.494"], "the products' complex": ["F 0.106 -1.064 2.096", "Si -1.211 -1.268 1.143", "F -0.457 -2.651 0.473", "F -1.929 0.074 1.870", "O -0.208 1.873 -0.314", "Si -0.650 2.966 0.852", "F -2.406 -2.226 1.716", "O 2.310 0.664 -0.247", "O -1.334 -0.531 -0.337", "O 1.942 -1.999 -0.904", "O -0.217 -1.623 -2.564", "H -0.125 2.587 2.187", "H -0.047 4.259 0.449", "H -2.125 3.104 0.925", "H 2.621 0.774 0.665", "H 1.444 1.132 -0.273", "H -0.698 1.004 -0.350", "H -0.968 -0.995 -1.134", "H 1.277 -2.341 -0.278", "H 2.090 -1.063 -0.625", "H 0.663 -1.759 -2.133", "H -0.076 -0.919 -3.216"], "held point 2": ["F 0.077 0.941 -2.308", "Si 0.186 1.865 -1.020", "F -0.997 1.455 -0.051", "F -0.140 3.338 -1.510", "O 1.605 1.814 -0.340", "Si 3.020 1.090 0.160", "F -1.601 -2.036 -0.272", "O -2.581 -0.939 1.851", "O 0.057 -0.242 2.591", "O 0.829 -1.250 0.084", "O -2.437 -0.925 -2.465", "H 2.829 0.536 1.514", "H 3.407 0.046 -0.810", "H 4.035 2.165 0.186", "H -2.251 -1.361 1.004", "H -3.104 -0.176 1.566", "H -0.899 -0.416 2.451", "H 0.458 -0.569 1.755", "H -0.091 -1.607 -0.085", "H 1.413 -2.022 0.074", "H -2.109 -1.349 -1.623", "H -1.707 -0.358 -2.750"], "intermediate 5": ["F -0.680 -1.380 -1.294", "Si -0.486 -1.908 0.320", "F -0.361 -2.489 1.930", "F -0.715 -3.449 -0.191", "O 1.063 -1.325 0.342", "Si 2.244 -1.193 1.483", "F -2.075 1.984 -2.266", "O -1.793 1.692 0.103", "O -1.802 -0.957 0.743", "O 0.542 0.847 -2.335", "O 0.900 2.107 0.102", "H 1.782 -0.405 2.651", "H 2.697 -2.529 1.943", "H 3.385 -0.494 0.847", "H 0.921 1.692 -0.796", "H -1.854 0.726 0.321", "H 1.166 3.028 -0.037", "H -2.046 -1.029 1.678", "H -1.986 1.851 -1.243", "H 0.217 -0.006 -1.980", "H -0.284 1.323 -2.548", "H -0.834 1.915 0.229"], "saddle 5": ["F -0.714 2.160 0.229", "Si -1.136 0.577 -0.184", "F 0.482 0.278 -0.529", "F -2.604 0.811 0.623", "O -1.666 0.915 -1.753", "Si -1.783 2.275 -2.646", "F -0.420 0.258 1.948", "O 1.395 -1.225 2.154", "O 0.581 -2.868 0.245", "O -1.389 -1.127 -0.165", "O 3.555 0.126 1.286", "H -2.690 3.277 -2.024", "H -0.460 2.920 -2.858", "H -2.339 1.907 -3.973", "H 2.216 -0.760 1.831", "H 3.294 0.634 0.501", "H 0.197 -3.704 0.549", "H 1.189 -1.935 1.477", "H 0.453 -0.435 2.050", "H -0.196 -2.268 0.056", "H -2.248 -1.375 0.204", "H 4.281 -0.442 0.979"]}, "notes_on_the_results": {"doubts": ["The highest point of the climb is held point 1, and no saddle, so the barrier is only a rough one."]}, "run_times": ["search by a learned potential (OrbMol-v2) plus a model of solvation, 2 runs (13 to 22 atoms): 417 to 1,359 s each on 16 vCPUs (AMD EPYC).", "convergence of saddles, with the descents to their ends, by B3LYP-D4 in C-PCM water, in PySCF, 10 runs (22 atoms): 196 to 616 s each on 8 vCPUs (AMD EPYC, Intel Xeon).", "relaxation of the lowest candidates by B3LYP-D4 in C-PCM water, in PySCF, 8 runs (22 atoms): 63 to 400 s each on 8 vCPUs (AMD EPYC, Intel Xeon).", "vibrations by B3LYP-D4 in C-PCM water, in PySCF, 14 runs (22 atoms): 285 to 727 s each on 16 vCPUs (AMD EPYC, Intel Xeon).", "def2-TZVPD single points in PySCF, in four functionals in SMD water, and in ωB97M-V also in C-PCM and a vacuum, 21 runs (2 to 22 atoms): 11 to 828 s each on 4 vCPUs (AMD EPYC, Intel Xeon).", "search by a learned potential (OrbMol-v2) plus a model of solvation, 4 runs (2 to 9 atoms): 11 to 175 s each on 4 vCPUs (AMD EPYC, Intel Xeon).", "relaxation of the lowest candidates by B3LYP-D4 in C-PCM water, in PySCF, 5 runs (2 to 13 atoms): 12 to 142 s each on 4 vCPUs (AMD EPYC, Intel Xeon).", "vibrations by B3LYP-D4 in C-PCM water, in PySCF, 5 runs (2 to 13 atoms): 7 to 176 s each on 4 vCPUs (AMD EPYC)."]}